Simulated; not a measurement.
{"formula": "Rb2MnSnS4", "space_group": "I-4", "property": "band gap", "method": {"name": "HSE06, without phonons or spin–orbit coupling, but for the values that name the coupling", "program": "dft", "known_error": "In our tests on eight chalcogenides of divalent manganese, HSE06 missed the measured gap by 0.3 eV on average, and was about 1 eV too narrow in the one oxide."}, "notes": ["Whether the gap is direct is judged in the zone of the magnetic cell, which is twice as large as the crystal's primitive cell and folds its bands.", "Excitations within a partly filled d shell can absorb light far below this gap.", "That is with the moments along c, and is only an estimate, since a magnet's band edges may be other states in the two methods.", "The remaining notes are on the crystal's structure and ground state.", "r²SCAN+rVV10 can choose the wrong magnetic order, or give one to a crystal that really has none."], "structure": {"cell": {"a": 7.343, "c": 8.434}, "sites": [["Rb", "2a", 0, 0, 0], ["Rb", "2c", 0, 0.5, 0.25], ["Mn", "2b", 0, 0, 0.5], ["Sn", "2d", 0, 0.5, 0.75], ["S", "8g", 0.1534, 0.2602, 0.6086]], "relaxed_in": "r²SCAN+rVV10", "starting_structure": "a calculated one from the Alexandria database"}, "values": {"band_gap_eV": 2.83, "gap_type": "direct", "least_direct_gap_eV": 2.83, "band_gap_with_spin_orbit_eV": 2.83}, "ground_state": {"method": "r²SCAN+rVV10", "program": "dft", "energy_above_hull_meV_per_atom": 21, "band_gap_eV": 1.81, "band_gap_with_spin_orbit_eV": 1.81, "magnetic_order": "antiferromagnetic"}, "notes_on_the_results": {"notes": ["Spin–orbit coupling doesn't change the gap in r²SCAN+rVV10 on this structure, and so is taken not to change HSE06's."]}, "run_times": {"this_property": ["HSE06 single point with band energies (16 atoms, 3×3×3 k-mesh, bands at 7 k-points, spin-polarised): 56 s on 16 vCPUs (Intel Xeon)."]}}